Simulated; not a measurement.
{"formula": "AgAu8Ga6", "space_group": "R-3", "property": "electric field gradients and quadrupole couplings", "method": {"name": "r²SCAN", "program": "dft", "known_error": "These runs use's own PAW data, which differ from the ground state's."}, "notes": ["The gradients are for atoms at rest. Vzz is the tensor's principal value of largest size. A coupling is the size of eQVzz/h, for the isotope's tabulated quadrupole moment Q (Stone, IAEA, INDC(NDS)-0833, 2021). A site's number counts its element's sites in the structure's order.", "Spin–orbit coupling is left out, which can move the gradients at and beside Au. In our tests it moved some heavy elements' by next to nothing, and Bi's in Bi₂Se₃ by over half."], "caution": "Some of these results are doubtful; see the notes after them.", "values": {"sites": {"Ag": {"Vzz_1e21_V_per_m2": 3.98, "asymmetry": 0.0}, "Au1": {"Vzz_1e21_V_per_m2": 10.6, "asymmetry": 0.0, "Vzz_axis": "along c", "isotope": "197Au", "quadrupole_coupling_size_MHz": 140, "highest_NQR_line_MHz": 69.8}, "Au2": {"Vzz_1e21_V_per_m2": 9.71, "asymmetry": 0.81, "Vzz_axis": "at 74° to its shortest bond (to Ga)", "isotope": "197Au", "quadrupole_coupling_size_MHz": 128, "highest_NQR_line_MHz": 70.8}, "Ga": {"Vzz_1e21_V_per_m2": -1.45, "asymmetry": 0.82, "isotope": "69Ga", "quadrupole_coupling_size_MHz": 5.98, "highest_NQR_line_MHz": 3.31}}}, "structure": {"cell": {"a": 7.626, "c": 16.738}, "sites": [["Ag", "3a", 0, 0, 0], ["Au", "6c", 0, 0, 0.3478], ["Au", "18f", 0.0127, 0.3543, 0.4079], ["Ga", "18f", 0.0042, 0.3501, 0.2287]], "relaxed_in": "r²SCAN", "starting_structure": "a calculated one from the Alexandria database"}, "ground_state": {"method": "r²SCAN", "program": "dft", "energy_above_hull_meV_per_atom": 43, "magnetic_order": "none"}, "notes_on_the_results": {"notes": ["By Löwdin's projections in the DFT code, Au1's d orbitals hold 9.69 electrons, and dxy + dx²−y² − (dxz + dyz)/2 − dz² is −0.03, with z along the axis of Vzz; Au2's d orbitals hold 9.59 electrons, and dxy + dx²−y² − (dxz + dyz)/2 − dz² is −0.01, with z along the axis of Vzz. These counts move charge from anions to cations, so they compare only between sites with like neighbours, and to about 0.03 electron. A positive imbalance makes Vzz more positive, but uneven p orbitals, which aren't counted, often outweigh it.", "The gradient at Au1 and Au2 is less sure than the known error says. Those of linear gold(I) were 11 to 38% too small, and those of square-planar gold(III) up to 1.9 mm/s off, most of all where the measured one is near zero.", "At Ag and Ga, a coarser mesh of k-points may change the gradient by up to a quarter, or by 0.04 × 10²¹ V/m² where it is small.", "Where the asymmetry is near 1, Vzz's sign and axis say little."]}, "run_times": {"this_property": ["r²SCAN single point with electric field gradients (15 atoms, 9×9×9 k-mesh): 27 s on 16 vCPUs (Intel Xeon).", "r²SCAN single point with electric field gradients on a coarser k-mesh as a check (15 atoms, 324 k-points): 78 s on 4 vCPUs (Intel Xeon).", "r²SCAN single point (15 atoms, 324 k-points): 31 s on 16 vCPUs (Intel Xeon).", "Together these used 21 vCPU-minutes."]}}